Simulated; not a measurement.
{"formula": "Y5Ir2Pb", "space_group": "I4/mcm", "property": "Bader charges", "method": {"name": "r²SCAN, with Bader's analysis of the density", "program": "our DFT code", "known_error": "In our tests on over 100 crystals, our DFT code's and VASP's mean charges of an element differed by 0.01 e in the median, and by about 0.3 e at most, in perchlorates, where our DFT code's match a calculation with all the electrons."}, "notes": ["Sites are numbered by element in the order of the structure's list, and are given only where an element's atoms differ by 0.05 e or more.", "A Bader charge is not an oxidation state: in a salt it's usually smaller, and in an alloy it also counts how the atoms share the space.", "Our own script averages the atoms' charges, and gives any maximum of the density on a bond between two like atoms of a non-metal or metalloid to those atoms.", "The values leave out spin–orbit coupling."], "caution": "Some of these results are doubtful; see the notes after them.", "values": {"mean_charges_e": null}, "structure": {"cell": {"a": 7.749, "c": 13.789}, "sites": [["Y", "4c", 0, 0, 0], ["Y", "16l", 0.1585, 0.6585, 0.1322], ["Ir", "8h", 0.36, 0.86, 0], ["Pb", "4a", 0, 0, 0.25]], "relaxed_in": "r²SCAN", "starting_structure": "a calculated one from the Materials Cloud three-dimensional crystals database, as copied in the data set Massive Atomic Diversity"}, "ground_state": {"method": "r²SCAN", "program": "our DFT code", "energy_above_hull_meV_per_atom": 23, "magnetic_order": "ferromagnetic", "kind_of_order_is_decided_in_this_method": false}, "notes_on_the_results": {"notes": ["A run for this analysis departs from the ground state's: a moment differs by 0.42 μB. So one of the two isn't converged, or they are in different states. For that reason its figures, which follow, don't count as the crystal's values.", "Bader charges, in e, as each element's mean: Y +1.47, Ir −2.55 and Pb −2.25.", "Where an element's atoms differ, their charges by site are: Y1 +1.53 and Y2 +1.46.", "The atoms' regions have mean volumes, in Å³, of: Y 18.6, Ir 33.9 and Pb 46.3.", "The remaining notes are on the crystal's structure and ground state.", "The magnetic order is undecided, since the lowest states are too close to rank with confidence. DFT often gives a metal weak moments that the real one lacks, so this one's may not be real."]}, "run_times": {"this_property": ["Our DFT code, r²SCAN single point with Bader charges (16 atoms, 245 k-points, spin-polarised): 50 s on 16 vCPUs (AMD EPYC)."]}}